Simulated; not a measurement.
{"formula": "Hf6CoRh5", "space_group": "Cmmm", "property": "altermagnetism and spin splitting", "method": {"name": "r²SCAN", "program": "dft", "known_error": "Its classing of a given order agreed with a second analysis for all 137 antiferromagnets in our tests, so it is as sure as the calculated order and structure."}, "notes": ["The values leave out spin–orbit coupling.", "The remaining notes are on the crystal's structure and ground state.", "r²SCAN puts the magnetic metals Cr, Fe and Co too low in energy beside many of their compounds, so one that has been made can seem unstable, most of all where that element is among its competing phases.", "r²SCAN can give a metal moments that are too large, or that the real one lacks, and can choose the wrong order."], "values": {"is_altermagnet": false, "largest_spin_moment_within_a_sphere_μB": 1.63}, "structure": {"cell": {"a": 4.55, "b": 13.686, "c": 6.573}, "sites": [["Hf", "4k", 0, 0, 0.2465], ["Hf", "8n", 0, 0.3352, 0.2492], ["Co", "2b", 0.5, 0, 0], ["Rh", "2c", 0.5, 0, 0.5], ["Rh", "4i", 0, 0.1677, 0], ["Rh", "4j", 0, 0.1679, 0.5]], "relaxed_in": "r²SCAN", "starting_structure": "a calculated one from the Alexandria database"}, "ground_state": {"method": "r²SCAN", "program": "dft", "energy_above_hull_meV_per_atom": 59, "magnetic_order": "antiferromagnetic"}, "notes_on_the_results": {"notes": ["In the calculated order, spins are parallel out to 4.55 Å, and opposed in all of the Co–Co pairs at 6.57 Å and in all at 7.21 Å. The real crystal's pattern can be another.", "It isn't an altermagnet, since a translation takes one spin's atoms to the other's, which makes the two spins' bands the same at every k-point. None of the orders that were searched is one."]}}